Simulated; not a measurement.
{"material": "amorphous SiO₂/largely crystalline HfO₂ with an oxide layer of 50% La and 50% Sc", "family": "dipole layers between amorphous silica and largely crystalline hafnia", "design": {"dopant": "La", "codopant": "Sc", "share": 50}, "added_cations_1e14_per_cm2": {"La": 3.63, "Sc": 3.63}, "method": "Learned potentials made this structure. NEP89 quenched the two films, and PET-MAD relaxed them, and then, with every mass set to 25 u, melted the middle of the stack at 5000 K, held it at 3200 K for 4.5 ps, cooled it to 1400 K in 9 ps and then to 100 K, and relaxed it. r²SCAN at 500 eV (PAW, Γ point, dipole correction) then relaxed it for up to 12 steps, towards 0.12 eV/Å. Atoms tagged 0 stayed where the potentials put them, and those tagged 2 moved as one body. The undoped stacks' and crystalline oxides' values were calculated beforehand in the DFT code, with the same PAW files. A threshold shift is the vacuum step of a blank, which is the same stack with a layer of HfO₂, less this stack's.", "check_against_measurements": "This method missed its check: for six elements, differences between mean shifts were 0.32 V off, where 0.25 was allowed and predicting no change gives 0.44. That supports a large change's direction, and not its size. The other quantities are unchecked. Measured with Sc alone, in other stacks: −0.05 V for a whole film of its oxide, with fixed charge taken out (Adachi et al., ECS Transactions 11(4), 157, 2007).", "limits": "There is no silicon channel, gate metal or fixed charge, and the layer was put at the interface by hand. The potentials have no explicit long-range electrostatics. PET-MAD's energies favour large dipoles more than r²SCAN's do, so it probably exaggerates differences between layers. The slab's free faces can set its gap. The melt's height is fixed by an assumed volume for each oxide, which the added thickness mostly repeats.", "note": "This is one small glass. Its step scatters from glass to glass by 0.6 to 1.2 V, depending on the layer, so only the mean of many is a prediction. A state's shares are as the DFT code divides it among the atoms, and another division would give other shares.", "zero_of_the_shifts": "The blank only adds HfO₂ to HfO₂, which should shift nothing, yet its vacuum step lies 0.26 ± 0.05 V from that of the stack with no layer, for an unknown cause. So the zero of these shifts is unsure by about that much, and those from the blank were mostly more negative than the measured ones.", "threshold_shift_of_all_cells_V": {"mean": -0.437, "standard_error": 0.065, "cells": 128, "mean_from_the_stack_with_no_layer": -0.172}, "r2SCAN": {"vacuum_step_hafnia_less_silica_eV": -0.745, "slab_gap_eV": 4.217, "highest_filled_state_shares": {"O": 0.95, "Si": 0.0, "Hf": 0.04, "Sc": 0.01, "La": 0.0}, "lowest_empty_state_shares": {"O": 0.23, "Si": 0.02, "Hf": 0.04, "Sc": 0.04, "La": 0.67}, "threshold_shift_V": -1.151, "largest_force_left_eV_per_angstrom": 0.089, "dopants": {"La": {"effective_coordination_number": 5.82, "oxygen_bond_angstrom": 2.461, "share_of_its_oxygens_on_Si": 0.5, "share_of_its_oxygens_on_Hf": 0.5}, "Sc": {"effective_coordination_number": 5.2, "oxygen_bond_angstrom": 2.087, "share_of_its_oxygens_on_Si": 0.42, "share_of_its_oxygens_on_Hf": 0.53}}, "Si_O_Si_bridges": 42, "oxygens_on_one_Si": 12, "O_O_bonds": 0}, "structure_from_the_learned_potentials": {"cell_angstrom": [10.5, 10.5, 29.0], "elements": "O O O O Si Si O Si Si Si Si O O Si O O O O Si O O O Si O O O Si Si O Si Si Si Si O O O O Si O O O Si O Si O O O O Si O O O O O O Si Si O Si O O O O O Si O O O O Si O O Hf O O O O O O O O O O O O O O Hf O Hf O Hf O O Hf O O O O O Hf Hf O Hf O O O O O Hf O Hf Hf Hf O Hf O Hf O Hf O O O O O O Hf Hf Hf O Hf O O O Hf Hf Hf O O O O Hf Hf O Sc O La O La O Sc La Sc O O O O Sc O O O La O O", "tags": "11100110101111110100100100100100010101110111101110000011010011101010010111211112112221122211221212112121222222211222121212121112221211212112111211111111111111111111", "positions_angstrom": [[1.836, 2.947, 10.261], [0.213, 7.244, 12.928], [5.453, 7.168, 13.151], [1.158, 9.436, 7.328], [10.282, 9.322, 8.134], [6.683, 8.218, 12.862], [5.353, 10.117, 10.25], [3.871, 9.848, 6.642], [1.769, 1.632, 11.201], [7.702, 5.45, 6.594], [3.986, 0.176, 9.526], [4.274, 6.771, 10.833], [1.262, 5.358, 11.239], [10.498, 8.733, 13.47], [4.304, 4.911, 12.908], [0.2, 1.142, 11.075], [6.388, 6.367, 6.394], [3.807, 8.83, 14.893], [8.786, 3.986, 8.987], [4.925, 8.612, 6.472], [10.311, 4.413, 9.25], [4.45, 1.598, 8.964], [5.206, 7.167, 7.155], [8.055, 0.197, 10.737], [5.641, 7.363, 8.72], [8.546, 9.056, 5.554], [4.19, 6.415, 12.391], [4.771, 2.083, 7.45], [7.656, 3.997, 5.859], [1.279, 4.424, 9.895], [1.164, 9.407, 5.716], [3.706, 4.853, 8.05], [9.131, 0.048, 5.957], [4.899, 4.871, 9.151], [3.899, 6.18, 7.115], [8.075, 3.674, 10.422], [9.299, 10.493, 7.587], [6.756, 2.069, 14.972], [6.153, 9.836, 12.737], [5.709, 3.357, 14.912], [9.624, 7.906, 7.674], [9.678, 10.387, 10.947], [0.332, 4.732, 13.622], [7.799, 4.858, 11.552], [7.404, 4.57, 13.08], [0.422, 7.996, 5.308], [2.795, 0.433, 10.617], [7.12, 8.29, 11.265], [5.47, 6.212, 9.867], [3.931, 3.467, 7.218], [6.352, 2.299, 7.318], [4.395, 0.877, 6.407], [0.125, 0.099, 5.25], [2.744, 9.601, 5.457], [8.056, 1.765, 14.12], [2.523, 8.049, 14.263], [9.46, 7.758, 6.038], [9.755, 9.636, 12.377], [7.792, 2.586, 6.664], [8.871, 6.288, 5.818], [6.671, 5.78, 10.828], [5.564, 0.97, 15.175], [7.737, 7.737, 13.919], [8.246, 1.367, 5.675], [6.694, 9.87, 11.122], [8.867, 2.793, 7.876], [2.295, 1.947, 12.694], [2.251, 5.004, 8.749], [7.91, 5.144, 8.199], [0.113, 5.727, 12.361], [3.472, 9.816, 8.23], [10.283, 9.46, 9.745], [1.644, 2.355, 17.378], [5.68, 5.896, 19.674], [1.494, 9.438, 23.747], [8.37, 0.686, 18.268], [0.429, 9.542, 19.985], [7.197, 5.878, 16.063], [4.314, 5.709, 15.534], [6.737, 5.939, 23.749], [1.354, 4.457, 16.689], [3.032, 0.654, 18.026], [1.809, 7.687, 21.93], [9.552, 9.442, 23.697], [9.548, 5.947, 23.704], [3.02, 2.166, 15.591], [0.433, 2.678, 19.108], [5.589, 0.69, 23.318], [4.339, 4.197, 21.737], [8.181, 5.943, 22.228], [5.537, 9.43, 19.643], [4.398, 7.557, 19.596], [4.339, 0.69, 21.732], [7.065, 4.192, 21.934], [7.057, 5.83, 18.21], [7.064, 0.691, 21.933], [3.22, 5.882, 20.069], [4.295, 5.95, 23.695], [8.442, 5.964, 20.073], [0.175, 2.331, 15.934], [5.593, 4.191, 23.321], [4.427, 0.782, 19.606], [7.063, 7.692, 21.936], [4.381, 4.097, 19.595], [1.812, 0.69, 21.93], [9.591, 0.691, 21.743], [9.551, 2.441, 23.698], [6.738, 9.442, 23.75], [1.81, 4.194, 21.924], [2.927, 9.439, 22.214], [4.296, 9.442, 23.687], [9.881, 0.794, 19.597], [1.811, 9.509, 18.51], [0.346, 0.689, 23.324], [9.59, 4.194, 21.744], [5.589, 7.691, 23.322], [3.194, 2.41, 20.186], [0.347, 4.19, 23.325], [3.412, 3.403, 17.895], [0.344, 7.688, 23.328], [2.957, 7.732, 17.964], [1.493, 5.936, 23.748], [0.322, 8.215, 17.867], [1.494, 2.443, 23.741], [5.723, 2.474, 19.971], [5.872, 4.011, 17.946], [7.182, 2.466, 18.538], [2.93, 5.941, 22.216], [8.179, 9.441, 22.226], [4.296, 2.442, 23.686], [9.803, 4.302, 19.664], [6.738, 2.441, 23.745], [8.381, 9.386, 20.018], [9.882, 8.908, 14.932], [8.181, 2.441, 22.224], [9.683, 7.756, 19.576], [2.928, 2.443, 22.212], [8.548, 2.471, 20.116], [0.353, 5.934, 19.105], [9.592, 7.688, 21.744], [9.875, 6.277, 16.171], [1.052, 6.394, 17.167], [7.068, 9.458, 18.333], [4.338, 7.69, 21.734], [4.742, 2.472, 16.693], [1.58, 9.271, 13.701], [2.562, 4.272, 14.457], [2.004, 7.119, 15.467], [3.738, 0.564, 13.938], [0.521, 0.494, 17.82], [4.238, 7.432, 16.373], [9.258, 0.489, 15.899], [8.387, 7.666, 15.821], [5.642, 7.61, 17.797], [7.534, 9.419, 16.377], [8.492, 4.224, 18.125], [8.196, 7.619, 18.132], [6.003, 5.287, 14.434], [7.483, 2.374, 16.439], [2.863, 7.096, 13.006], [9.202, 5.672, 11.601], [9.306, 4.146, 15.459], [3.109, 9.406, 20.078], [5.762, 0.976, 17.981]]}, "structure_after_r2SCAN": {"cell_angstrom": [10.5, 10.5, 29.0], "elements": "O O O O Si Si O Si Si Si Si O O Si O O O O Si O O O Si O O O Si Si O Si Si Si Si O O O O Si O O O Si O Si O O O O Si O O O O O O Si Si O Si O O O O O Si O O O O Si O O Hf O O O O O O O O O O O O O O Hf O Hf O Hf O O Hf O O O O O Hf Hf O Hf O O O O O Hf O Hf Hf Hf O Hf O Hf O Hf O O O O O O Hf Hf Hf O Hf O O O Hf Hf Hf O O O O Hf Hf O Sc O La O La O Sc La Sc O O O O Sc O O O La O O", "tags": "11100110101111110100100100100100010101110111101110000011010011101010010111211112112221122211221212112121222222211222121212121112221211212112111211111111111111111111", "positions_angstrom": [[1.784, 2.898, 10.177], [0.176, 7.186, 12.831], [5.41, 7.104, 13.103], [1.158, 9.436, 7.328], [10.282, 9.322, 8.134], [6.674, 8.103, 12.764], [5.318, 10.104, 10.255], [3.871, 9.848, 6.642], [1.719, 1.616, 11.158], [7.702, 5.45, 6.594], [3.973, 0.178, 9.522], [4.258, 6.776, 10.771], [1.258, 5.31, 11.207], [10.418, 8.648, 13.414], [4.229, 4.864, 12.775], [0.158, 1.11, 11.079], [6.388, 6.367, 6.394], [3.711, 8.724, 14.809], [8.786, 3.986, 8.987], [4.925, 8.612, 6.472], [10.304, 4.424, 9.216], [4.45, 1.598, 8.964], [5.206, 7.167, 7.155], [8.023, 0.146, 10.688], [5.641, 7.363, 8.72], [8.546, 9.056, 5.554], [4.137, 6.384, 12.317], [4.771, 2.083, 7.45], [7.656, 3.997, 5.859], [1.267, 4.398, 9.859], [1.164, 9.407, 5.716], [3.706, 4.853, 8.05], [9.131, 0.048, 5.957], [4.911, 4.861, 9.129], [3.899, 6.18, 7.115], [8.059, 3.622, 10.393], [9.299, 10.493, 7.587], [6.636, 1.939, 14.779], [6.177, 9.731, 12.694], [5.57, 3.204, 14.706], [9.624, 7.906, 7.674], [9.638, 10.354, 10.935], [0.246, 4.64, 13.505], [7.781, 4.798, 11.523], [7.423, 4.477, 13.049], [0.422, 7.996, 5.308], [2.776, 0.427, 10.612], [7.071, 8.213, 11.151], [5.472, 6.201, 9.853], [3.931, 3.467, 7.218], [6.352, 2.299, 7.318], [4.395, 0.877, 6.407], [0.125, 0.099, 5.25], [2.744, 9.601, 5.457], [7.946, 1.676, 13.928], [2.424, 7.96, 14.172], [9.46, 7.758, 6.038], [9.67, 9.592, 12.358], [7.792, 2.586, 6.664], [8.871, 6.288, 5.818], [6.631, 5.716, 10.839], [5.484, 0.809, 14.993], [7.766, 7.58, 13.753], [8.246, 1.367, 5.675], [6.676, 9.803, 11.08], [8.867, 2.793, 7.876], [2.245, 1.98, 12.634], [2.251, 5.004, 8.749], [7.91, 5.144, 8.199], [0.066, 5.674, 12.279], [3.472, 9.816, 8.23], [10.28, 9.442, 9.743], [1.514, 2.143, 17.202], [5.555, 5.705, 19.519], [1.367, 9.229, 23.568], [8.215, 0.491, 18.09], [0.3, 9.348, 19.819], [7.09, 5.719, 15.912], [4.212, 5.547, 15.416], [6.609, 5.731, 23.571], [1.281, 4.259, 16.504], [2.874, 0.448, 17.861], [1.681, 7.479, 21.751], [9.425, 9.234, 23.518], [9.421, 5.738, 23.525], [2.918, 1.968, 15.431], [0.299, 2.477, 18.917], [5.462, 0.481, 23.139], [4.212, 3.988, 21.558], [8.054, 5.734, 22.049], [5.404, 9.25, 19.461], [4.268, 7.359, 19.43], [4.212, 0.481, 21.553], [6.937, 3.983, 21.755], [6.937, 5.629, 18.067], [6.936, 0.482, 21.755], [3.088, 5.675, 19.882], [4.168, 5.741, 23.516], [8.31, 5.752, 19.892], [0.049, 2.149, 15.758], [5.466, 3.983, 23.142], [4.281, 0.594, 19.424], [6.936, 7.483, 21.757], [4.25, 3.905, 19.42], [1.685, 0.481, 21.751], [9.464, 0.482, 21.565], [9.423, 2.232, 23.52], [6.61, 9.233, 23.571], [1.682, 3.985, 21.745], [2.8, 9.23, 22.035], [4.168, 9.234, 23.508], [9.742, 0.585, 19.411], [1.673, 9.305, 18.343], [0.219, 0.481, 23.146], [9.463, 3.985, 21.566], [5.461, 7.482, 23.143], [3.058, 2.208, 20.007], [0.22, 3.982, 23.146], [3.3, 3.179, 17.731], [0.217, 7.48, 23.149], [2.841, 7.528, 17.808], [1.366, 5.727, 23.569], [0.205, 7.99, 17.721], [1.366, 2.234, 23.562], [5.601, 2.277, 19.807], [5.745, 3.832, 17.785], [7.044, 2.274, 18.373], [2.802, 5.732, 22.038], [8.052, 9.233, 22.047], [4.169, 2.233, 23.507], [9.674, 4.088, 19.49], [6.61, 2.232, 23.566], [8.258, 9.178, 19.833], [9.823, 8.759, 14.886], [8.054, 2.232, 22.045], [9.57, 7.544, 19.403], [2.801, 2.234, 22.033], [8.423, 2.267, 19.938], [0.222, 5.71, 18.927], [9.464, 7.479, 21.565], [9.788, 6.071, 16.027], [0.962, 6.181, 17.015], [6.936, 9.236, 18.171], [4.211, 7.481, 21.555], [4.639, 2.296, 16.535], [1.492, 9.202, 13.631], [2.474, 4.071, 14.296], [1.905, 6.984, 15.331], [3.664, 0.415, 13.776], [0.365, 0.286, 17.637], [4.138, 7.274, 16.238], [9.08, 0.347, 15.735], [8.315, 7.479, 15.705], [5.537, 7.417, 17.662], [7.391, 9.204, 16.214], [8.362, 4.016, 17.951], [8.089, 7.412, 17.958], [5.894, 5.148, 14.32], [7.336, 2.215, 16.257], [2.809, 7.09, 12.875], [9.165, 5.638, 11.505], [9.175, 3.974, 15.265], [2.975, 9.202, 19.9], [5.594, 0.819, 17.792]]}, "run_times": ["melt and quench of 2 cells with the learned potential PET-MAD, 64 runs (164 atoms): 2,180 to 5,998 s each on 4 vCPUs (AMD EPYC, Intel Xeon).", "r²SCAN relaxation, 128 runs (164 atoms): 141 to 934 s each on 16 vCPUs (AMD EPYC, Intel Xeon).", "HSE06 single point, 4 runs (164 atoms): 595 to 769 s each on 16 vCPUs (AMD EPYC, Intel Xeon)."]}